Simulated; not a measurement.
{"formula": "Ag2RhV2S6", "space_group": "P-1", "property": "orbital make-up of the electronic states", "method": {"name": "r²SCAN, with Löwdin's projections of the states", "program": "our DFT code", "known_error": "In our tests on 61 crystals, our DFT code and VASP agreed within 0.05 eV on a centre and 1 point on a share nine times in ten, but another choice of orbitals often changes a share by 10 to 60% of itself, and typically moves a centre by 0.1 eV, or by 0.3 for an early metal's d and 0.7 for a metal's p."}, "notes": ["Our DFT code projects the states on free atoms' orbitals, made orthogonal by Löwdin's method, and our own script averages over energy, so counts and shares are approximate.", "A shell's centre is the mean energy of the middle 80% of its filled states, over all its element's atoms, and its marks are the means around their 10% and 90% points. Its count includes its share of the bonds, so a formally empty shell has one too.", "Energies are from the valence-band top, and states are counted down to −12 eV, or −17 for V 3d and S 3p. A shell may have gaps between its marks, so its centre is a mean and needn't be a level. Weight in a distant band can pull a mark far out, and the centre too.", "The shares of the highest filled and the lowest empty state are means over any states that are degenerate with them. Those within 0.3 eV can differ, since a flatter band nearby can outweigh that state.", "The rest of the states lies in shells that aren't named, such as most elements' outer s, or in no orbital, as between the atoms. Most metals' empty p shells aren't projected on, so their neighbours' counts and shares take in part of that weight.", "The remaining notes are on the crystal's structure and ground state.", "r²SCAN can choose the wrong magnetic order, or give one to a crystal that really has none."], "caution": "The crystal's structure or ground state is in some doubt; see the notes after the results.", "structure": {"cell": {"a": 5.783, "b": 5.862, "c": 7.416, "alpha": 77.59, "beta": 86.8, "gamma": 63.38}, "sites": [["Ag", "2i", 0.3134, 0.844, 0.5082], ["Rh", "1a", 0, 0, 0], ["V", "2i", 0.2836, 0.3341, 0.9956], ["S", "2i", 0.0298, 0.6026, 0.2047], ["S", "2i", 0.3247, 0.7204, 0.8338], ["S", "2i", 0.3578, 0.9326, 0.1849]], "relaxed_in": "r²SCAN", "starting_structure": "a calculated one from the Alexandria database"}, "values": {"filled_shells": {"Ag 4d": {"electrons_per_atom": 9.8, "centre_eV": -3.73, "lower_mark_eV": -5.1, "upper_mark_eV": -2.6}, "Rh 4d": {"electrons_per_atom": 7.8, "centre_eV": -2.94, "lower_mark_eV": -5.3, "upper_mark_eV": -0.9}, "V 3d": {"electrons_per_atom": 3.7, "centre_eV": -2.14, "lower_mark_eV": -6.1, "upper_mark_eV": -0.2}, "S 3p": {"electrons_per_atom": 4.6, "centre_eV": -3.4, "lower_mark_eV": -5.7, "upper_mark_eV": -1.2}}, "shares_within_0.3_eV_of_the_valence_band_top_percent": {"V 3d": 70, "S 3p": 22, "Rh 4d": 3, "Ag 4d": 1, "the rest": 4}, "shares_within_0.3_eV_of_the_conduction_band_bottom_percent": {"V 3d": 62, "S 3p": 23, "Rh 4d": 8, "Ag 4d": 1, "the rest": 7}, "shares_of_the_highest_filled_state_percent": {"V 3d": 78, "S 3p": 17, "Rh 4d": 2, "Ag 4d": 1, "the rest": 2}, "shares_of_the_lowest_empty_state_percent": {"V 3d": 59, "S 3p": 22, "Rh 4d": 9, "Ag 4d": 1, "the rest": 9}}, "ground_state": {"method": "r²SCAN", "program": "our DFT code", "energy_above_hull_meV_per_atom": 21, "magnetic_order": "antiferromagnetic"}, "notes_on_the_results": {"notes": ["The remaining notes are on the crystal's structure and ground state.", "The crystal's relaxation began in space group C2/m with 11 atoms in the primitive cell, and didn't keep that symmetry.", "Against the structure on which the magnetic orders were first compared, the lowest one's relaxation strains the crystal by up to 4.3% and shifts atoms by up to 0.15 Å.", "Without a U, the gap in r²SCAN of a compound with moments on an open d shell can be several times too narrow."]}, "run_times": {"this_property": ["Our DFT code, r²SCAN single point with density of states (22 atoms, 80 k-points, 560-point k-mesh for the density of states, spin-polarised): 9.7 min on 16 vCPUs (AMD EPYC)."]}}